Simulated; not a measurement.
{"film": "amorphous Ga–Zn oxide (Ga:Zn = 5:1)", "defect": "one added H", "method": "Plane-wave PAW DFT in VASP 6.6.1, with the potentials In_d, Ga_d_GW, Zn, O and H, at 450 eV, in a periodic amorphous cell of about 72 metal atoms, made self-consistent at the one k-point (¼, ¼, ¼). Each run begins with a rough one in PBEsol, which in a charged cell gives a BRMIX warning, as it starts from neutral atoms. Every run is a single point at a structure that r²SCAN relaxed in our DFT code, in a cell that a learned potential had quenched. A defect's structure is a minimum from a search about one site. It needn't be the lowest there, nor its charge the stable one. The cell has one defect for about 100 O, and a uniform background cancels any charge. Its O are matched to the perfect film's by the least movement, which also names any vacant site, and a distance from the defect is from the nearest of that site and its H. r²SCAN and LAK are meta-GGAs, and HSE06 is a screened hybrid. A quadrupole coupling, as NMR sees it, is C_Q = eQV_zz/h, where V_zz is the largest principal value in size of the electric field gradient at the nucleus, with the atoms at rest and no spin. η is that tensor's asymmetry, from 0 to 1, and near 1 the sign of C_Q means little. Q is 2.85783 for ²H, −25.58 for ¹⁷O, 772 for ¹¹⁵In, 107 for ⁷¹Ga and 122 for ⁶⁷Zn, in mb (Pyykkö, Mol. Phys. 116, 1328, 2018), the last good to 8%. The cores are frozen, so their polarisation is left out. The atoms described are any H, any hydroxyl's O, the nearest metal to any H on metal and, where electrons are trapped, the nearby metal or pair of metals whose spheres gain most s electrons in r²SCAN. Beside an H, those must also match the metals that hold the electrons in our DFT code. If that leaves no O or no metal, the most changed one is added, which is that within 4 Å whose 1s level the defect moves most, up or down. In, Ga and Zn count as bonded to O within 2.65, 2.35 and 2.5 Å, and to H within 2.45, 2.2 and 2.25, and H to O within 1.3.", "film's_making": "The film is modelled by 8 cubic, periodic and stoichiometric cells of 174 atoms, with no surface and no hydrogen of their own. A learned potential cooled each from a melt, at 10 K/ps from 1,900 to 700 K, at no pressure. r²SCAN relaxed the cells to zero pressure, though a cube keeps a shear stress of about 1 GPa, and aged them: it put a vacancy (neutral, and +2) or a proton at each O, or a hydride beside each metal atom, relaxed, undid that and relaxed again, and kept any form that was over 0.04 eV lower with no O–O or metal–metal bond. A wider search can still find lower ones. A sputtered or ALD film isn't made so, and its structure may differ.", "known_errors": "Against PySCF's r²SCAN with all electrons in 11 small molecules, the gradients at In, Ga and Zn were on average 10 to 12% too small with the usual potentials, and 2 to 4% with semicore ones, which free the next s and p shells. With either they were about 4% too small at O, and 3% too large at H. In four cells of amorphous InGaZnO₄, semicore potentials raised In's by 10%, Ga's by 9% and Zn's by 4%. No value here is corrected for that. In five defects' cells with the usual potentials, a cutoff of 600 eV or four k-points moved an element's in r²SCAN by under 1% on average. No larger cell was tried, and no second code has repeated a film.", "lab_check": "Against seven measured couplings of Zn, Ga and O in crystalline oxides and hydroxides, r²SCAN's median miss was 20%, which misses our bar of 15%, LAK's 20% and HSE06's 18%. r²SCAN's were 20 to 26% too small at three Ga, 43% at the one Zn, and up to 17% too large at three O. With semicore potentials, which we tried afterwards, its median miss was 18%. We found none at In or H, or in a film.", "series": "Quadrupole couplings: added H atoms in amorphous Ga–Zn oxide (Ga:Zn = 5:1)", "cell": {"name": "cell 5, site 133", "atoms_with_no_defect": "Ga60 Zn12 O102", "side_Å": 12.83, "film's_density_g/cm³": 5.2}, "charge": "+1", "hydrogen_is": "a hydroxyl", "atoms_within_4_Å_of_the_defect_or_described_below,_by_their_numbers_in_this_cell,_xyz_in_Å": "H 174: 0.00 0.00 0.00; O 116: 0.79 0.09 0.55; O 97: -0.39 1.86 -1.20; Ga 4: 1.35 1.84 -0.37; Zn 69: -0.24 1.10 2.04; O 121: -2.00 0.47 1.48; Ga 45: 1.18 -2.05 1.14; O 132: 1.73 0.29 -1.97; O 114: -0.57 -1.97 1.73; O 74: 0.26 -2.50 -1.06; Ga 31: -2.17 -1.32 0.98; Ga 16: 1.72 -1.51 -1.68; O 133: 0.57 2.71 1.17; O 118: -2.67 -1.31 -0.76; Zn 71: 0.05 0.97 -2.91; Zn 62: -1.39 -1.94 -2.05; O 172: 2.59 -1.99 -0.10; O 138: -0.72 -0.74 -3.41; O 131: 2.18 -1.45 2.64; O 96: 3.10 2.08 0.53; Ga 11: -1.15 3.50 -1.26; O 156: -0.01 0.70 3.86; Ga 46: -3.51 1.43 1.13", "about_this_form": ["The film doesn't go back once this defect is undone, so its changes include a lasting rearrangement."], "nuclei": [{"nucleus": "²H of atom 174", "is": "a hydroxyl's H", "neighbours_(and_how_many_O_each_metal_has)": "nearest O at 0.971 and 2.24 Å; its O has Ga at 2.06 Å (6 O), Zn at 2.07 Å (4 O), Ga at 2.25 Å (5 O)", "C_Q_MHz": {"r²SCAN": 0.285, "LAK": 0.285, "HSE06": 0.287}, "η": {"r²SCAN": 0.03, "LAK": 0.03, "HSE06": 0.03}}, {"nucleus": "¹⁷O of atom 116", "is": "a hydroxyl's O", "neighbours_(and_how_many_O_each_metal_has)": "Ga at 2.06 Å (6 O), Zn at 2.07 Å (4 O), Ga at 2.25 Å (5 O); H at 0.971 Å", "from_the_defect_Å": 0.97, "in_the_perfect_film": "Ga at 1.88 Å (5 O), Ga at 2.01 Å (5 O), Zn at 2.02 Å (4 O), Zn at 2.30 Å (4 O)", "moved_from_there_Å": 0.57, "in_the_perfect_film_in_r²SCAN": {"C_Q_MHz": -3.16, "η": 0.59}, "C_Q_MHz": {"r²SCAN": -6.34, "LAK": -6.74, "HSE06": -6.27}, "η": {"r²SCAN": 0.48, "LAK": 0.44, "HSE06": 0.51}}, {"nucleus": "⁶⁷Zn of atom 69", "is": "the most changed metal within 4 Å", "neighbours": "O at 1.88, 1.95, 2.00 and 2.07 Å; nearest metal Ga at 2.98 Å", "from_the_defect_Å": 2.33, "in_the_perfect_film": "O at 1.89, 1.96, 2.02 and 2.02 Å; nearest metal Ga at 2.75 Å", "moved_from_there_Å": 0.23, "in_the_perfect_film_in_r²SCAN": {"C_Q_MHz": 18.0, "η": 0.7}, "C_Q_MHz": {"r²SCAN": 25.2, "LAK": 25.8, "HSE06": 25.8}, "η": {"r²SCAN": 0.62, "LAK": 0.6, "HSE06": 0.64}}], "other_atoms_within_4_Å": {"columns": "the atom (and its neighbours), its distance from the defect in Å, C_Q in MHz in the perfect film in r²SCAN, the same here in r²SCAN, LAK and HSE06, and η here in r²SCAN", "rows": ["O 97 (Ga2Zn) 2.24 4.80 4.53 4.31 4.65 0.80", "Ga 4 (6 O, was 5 O) 2.31 14.0 16.8 17.0 17.4 0.55", "O 121 (Ga2Zn) 2.53 5.73 5.81 5.41 6.02 0.23", "Ga 45 (5 O) 2.63 -17.8 -25.2 -25.6 -26.0 0.47", "O 132 (Ga3Zn) 2.63 -2.67 -3.25 -3.10 -3.38 0.93", "O 114 (Ga3) 2.68 5.54 5.74 5.40 5.95 0.30", "O 74 (Ga2Zn) 2.73 -3.73 -2.95 -2.89 -3.00 0.52", "Ga 31 (4 O) 2.73 26.1 26.0 25.9 26.9 0.38", "Ga 16 (4 O) 2.84 20.1 21.7 21.8 22.3 0.34", "O 133 (Ga2Zn) 3.00 5.30 5.57 5.37 5.66 0.47", "O 118 (GaZn2) 3.07 5.31 5.55 5.13 5.75 0.53", "Zn 71 (4 O) 3.07 25.1 20.2 20.8 20.7 0.48", "Zn 62 (4 O) 3.14 -13.0 13.1 13.1 13.4 0.80", "O 172 (Ga3) 3.27 4.48 4.26 4.00 4.41 0.39", "O 138 (GaZn2) 3.56 4.59 4.74 4.40 4.87 0.15", "O 131 (Ga2Zn) 3.71 4.76 5.59 5.32 5.71 0.28", "O 96 (Ga3) 3.77 5.72 5.74 5.37 5.94 0.36", "Ga 11 (4 O) 3.89 17.5 15.8 15.8 16.4 0.74", "O 156 (GaZn2) 3.92 5.00 5.35 4.95 5.54 0.34", "Ga 46 (4 O) 3.96 22.7 22.2 22.3 23.2 0.69"]}, "run_times": ["r²SCAN ground state, with core levels and field gradients, in VASP, 2 runs (174 to 175 atoms): 496 to 623 s each on 16 vCPUs (AMD EPYC, Intel Xeon).", "LAK ground state, with core levels and field gradients, in VASP (175 atoms): 879 s on 16 vCPUs (AMD EPYC).", "HSE06 ground state, with core levels and field gradients, in VASP (175 atoms): 3,934 s on 16 vCPUs (AMD EPYC)."]}